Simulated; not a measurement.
{"formula": "BaY2O4", "space_group": "Pnma", "property": "point defect", "of": {"defect": "F on O's site", "site": ["O", "4c", 0.384, 0.25, 0.5183]}, "method": {"name": "r²SCAN supercell at one k-point, searched from several starting structures in PBEsol, corrected for its size, and set against HSE06's band edges, with the energies of the states that are stable or nearly so from a larger supercell of 168 atoms", "program": "VASP 6.6.1, with our DFT code for the band edges and the permittivity, and pydefect 0.10.1 for the correction", "known_error": "Twenty donors' levels were 0.15 eV from measured ones on average, but the seven deeper than 0.1 eV were 0.4 off and the worst 1.4; formation energies were 0.5 eV off for Schottky and Frenkel pairs, nearly all in halides, and a like calculation of neutral oxygen vacancies was 0.8 eV off; those tests had no larger supercell."}, "notes": ["Only the nearest neighbours are listed, so longer bonds may be left out. An element's sites are numbered in the order in which the structure lists them. HSE06 often makes so wide a gap too narrow, by a few tenths of an eV or, in the widest, by over 2 eV, so levels may lie further from one edge or both than is given, and one just inside the true gap may be missed. The edges' error also passes into the formation energies of charged states, and of those with a shallow or localised carrier.", "The remaining notes are on the crystal's structure and ground state.", "The gap in r²SCAN is typically 20 to 30% too narrow, by our tests."], "caution": "Some of these results are doubtful; see the notes after them.", "values": {"host_band_gap_eV": 4.84, "stable_charges": [1, 0], "transition_levels": [{"charges": "+1/0", "above_valence_band_eV": 4.81, "below_conduction_band_eV": 0.03, "kind": "shallow donor"}], "formation_energy_with_fermi_level_at_valence_band_top_eV": {"+1": -3.52, "0": 1.29}, "formation_energy_with_fermi_level_in_mid_gap_eV": -1.1, "growth_for_these_energies": {"favours_the_defect": "most", "chemical_potentials_from_elements_at_0_K_eV": {"F": -6.28, "O": -5.74}, "in_equilibrium_with": ["elemental Ba", "solid Y₂O₃ from the Materials Project", "solid BaF₂ from the Materials Project"]}}, "structure": {"cell": {"a": 10.412, "b": 3.455, "c": 12.127}, "sites": [["Ba", "4c", 0.2468, 0.25, 0.1491], ["Y", "4c", 0.0735, 0.25, 0.3889], ["Y", "4c", 0.078, 0.25, 0.8911], ["O", "4c", 0.0709, 0.25, 0.5742], ["O", "4c", 0.2906, 0.25, 0.8405], ["O", "4c", 0.384, 0.25, 0.5183], ["O", "4c", 0.4813, 0.25, 0.283]], "relaxed_in": "r²SCAN", "starting_structure": "a calculated one from the Materials Project"}, "ground_state": {"method": "r²SCAN", "program": "our DFT code", "energy_above_hull_meV_per_atom": 0, "magnetic_order": "none"}, "notes_on_the_results": {"notes": ["Charges from +1 to −1 were calculated, in a supercell of 84 atoms whose images lie 10.4 Å apart. There, at one mean-value k-point, away from Γ, VASP relaxed 37 defect structures with PBEsol, and then, with r²SCAN, the best at each charge that the defect held. A relaxation stops, often at its first step in the second functional, once it is predicted to gain under 4 meV more in the first or 8 meV in the second, and that gain is counted. One that runs out of steps may have up to 50 meV left. The size correction (after Kumagai and Oba) uses a static permittivity of 17.5 to 18.7 by axis. Each of three sites of O had its own search through the charges. The numbers here are for the site O3, on which the defect costs least in r²SCAN, to within 0.05 eV, at a charge of +1. Of the four sites that O has, only three were calculated.", "Aligned by the mean electrostatic potential, HSE06's valence-band top lies 0.76 eV below r²SCAN's, and its conduction-band bottom 0.27 eV above r²SCAN's, whose gap is 3.81 eV with the supercell's settings. Unless it is said below, a deep level stays put while those edges move, so its depth changes by that edge's shift.", "With r²SCAN, VASP also relaxed the states that are stable or nearly so in a larger supercell, of 168 atoms whose images lie 14.7 Å apart, and corrected them likewise. That changed their energies by −0.02 eV at +1. The results include those changes, while the structures and any other state's energy are the first cell's. Counting from the valence-band top, the first cell alone gave (+1/0) shallow, about 0.027 eV from the conduction-band bottom by a hydrogen-like model.", "The level (+1/0) is shallow: no deeper state of its electron was found by a search that began in PBEsol, and a hydrogen-like model with a calculated band mass of 0.63 free-electron masses binds it by roughly 0.027 eV.", "At a charge of +1, it has 3 Y at 2.44 to 2.47 Å, 2 Ba at 2.75 Å and 2 O at 2.96 Å, where O had 3 Y at 2.30 to 2.35 Å, 2 Ba at 2.71 Å and 2 O at 3.00 Å.", "At a charge of −1 the extra electrons spread widely from each of the search's usual starting structures that settled in PBEsol, whose conduction band lies too low. So four distorted starting structures were relaxed again at a k-point where that band lies 0.87 eV higher. None gave a settled structure with those electrons localised in the gap. A DX centre isn't ruled out.", "The levels on the other sites are only for information, and are from r²SCAN's energies in the first supercell, counted from HSE06's valence-band top. On O1 it costs 0.03 eV more in mid-gap, and has (+1/0) shallow, about 0.027 eV from the conduction-band bottom by a hydrogen-like model. On O2 it costs 0.29 eV more in mid-gap, and has (+1/0) shallow, about 0.027 eV from the conduction-band bottom by a hydrogen-like model.", "F₂ and O₂ are taken as no richer than at 1000 K and 1 bar, and all else is at 0 K. With the Fermi level less than 3.52 eV above the valence-band top its energy is below zero, so it would form until it had pushed the Fermi level back.", "The remaining notes are on the crystal's structure and ground state.", "Learned potentials relaxed some other structures of this formula and put them higher, and DFT didn't calculate them, so one may still be lower."]}, "run_times": {"this_property": ["Our DFT code, r²SCAN single point (28 atoms, 24 k-points): 22 s on 4 vCPUs (Intel Xeon 6975P-C).", "Our DFT code, HSE06 single point with band energies (28 atoms, 12 k-points, bands at 4 k-points): 2.0 min on 16 vCPUs (AMD EPYC).", "Our DFT code, r²SCAN single point with band energies (28 atoms, 48 k-points, bands at 4 k-points): 22 s on 4 vCPUs (Intel Xeon 6975P-C).", "Our DFT code, r²SCAN DFPT Γ-point phonons, permittivity and Born charges with their ground state (28 atoms, 24 k-points, further k-points of its own for the field's response): 56 s on 16 vCPUs (AMD EPYC).", "pydefect, finite-size charge corrections, 37 runs: 2 to 4 s each on 4 vCPUs, summing to 91 s.", "Its runs, timed or not, include those on the perfect crystal, and any on an element, but not those behind its hull of competing phases."]}}